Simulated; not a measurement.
{"formula": "LaEuI4", "space_group": "C2/c", "property": "effective masses", "method": {"name": "r²SCAN+rVV10 without spin–orbit coupling or phonons, as the bare bands' conductivity masses, averaged over each edge's carriers at 300 K", "program": "The DFT code and BoltzTraP2 26.3.1", "known_error": "We have no test on magnets, whose masses depend strongly on the functional."}, "notes": ["A carrier's mass is the harmonic mean over directions.", "The distance to the next band is the least at one k-point, among the states within 0.1 eV of the edge.", "Spin–orbit coupling on its heavy atoms can change the masses markedly.", "The moments are held in their order, which a real crystal may have lost at 300 K. Another order, even of nearly the same energy, can halve or double a heavy mass.", "r²SCAN+rVV10 puts europium's filled 4f states too high, so the holes here may be theirs where a real crystal's aren't.", "The remaining notes are on the crystal's structure and ground state.", "r²SCAN can make the volume of a compound of divalent Eu 5% too small.", "r²SCAN puts europium's filled 4f states too high, so the real gap may be much wider than r²SCAN's. The ground state leaves out spin–orbit coupling, which may narrow or close its gap.", "r²SCAN+rVV10 can choose the wrong magnetic order, or give one to a crystal that really has none."], "caution": "Some of these results are doubtful; see the notes after them.", "values": {"electron_mass_mₑ": 1.1, "electron_masses_by_direction_mₑ": {"along c": 0.39, "along b": 7.7, "normal to the bc plane": 8.1}, "electron_density_of_states_mass_mₑ": 2.4, "effective_density_of_conduction_states_at_300_K_per_cm3": 9.5e+19, "distance_to_the_next_conduction_band_of_its_spin_eV": 0.0, "hole_mass_mₑ": 0.36, "hole_masses_by_direction_mₑ": {"along c": 0.12, "normal to the bc plane": 16, "along b": 19}, "hole_density_of_states_mass_mₑ": 2.0, "effective_density_of_valence_states_at_300_K_per_cm3": 7.2e+19, "distance_to_the_next_valence_band_of_its_spin_eV": 0.0}, "structure": {"cell": {"a": 10.196, "b": 14.754, "c": 7.452, "beta": 125.15}, "sites": [["La", "4e", 0, 0.0003, 0.25], ["Eu", "4e", 0, 0.6348, 0.25], ["I", "8f", 0.1248, 0.1803, 0.0926], ["I", "8f", 0.1912, 0.4377, 0.2597]], "relaxed_in": "r²SCAN+rVV10", "starting_structure": "a measured one from the Crystallography Open Database"}, "ground_state": {"method": "r²SCAN+rVV10", "program": "dft", "energy_above_hull_meV_per_atom": 0, "magnetic_order": "antiferromagnetic"}, "notes_on_the_results": {"notes": ["HSE06 leaves no gap, so the real crystal may be a semimetal without these band edges.", "The magnetic cell is twice as large as the crystal's primitive cell. That folds the bands, so the next band can be the same one, brought from another wavevector."]}, "run_times": {"this_property": ["r²SCAN+rVV10 single point with band energies, 7 runs (24 atoms, 60 k-points, spin-polarised): from 3.8 min (bands at 1 k-point) to 9.1 min (bands at 264 k-points) on 16 vCPUs (AMD EPYC), summing to 52 min.", "BoltzTraP2, band interpolation and Boltzmann transport (24 atoms, 34 bands, 688 irreducible k-points): 46 s on 4 vCPUs (AMD EPYC).", "Together these used 14 vCPU-hours."]}}